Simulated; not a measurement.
{"formula": "NaAcCr2O8", "space_group": "I-4m2", "property": "refractive index and optical absorption", "method": {"name": "r²SCAN by independent particles, moved to HSE06's gap, without excitons, local fields, phonons or spin–orbit coupling", "program": "dft", "known_error": "In our tests on 54 crystals with direct gaps over 1.2 eV, it missed the refractive index measured below the gap by 3% on average, while Abbe numbers were about a quarter too high, and absorption near the edge was often only half the measured."}, "notes": ["The chromate ion also absorbs light below this gap, by an excitation within the ion, so the gap is no edge of absorption. The onsets and the Abbe number are then too high, and the index too low.", "The onsets share the error of HSE06's gap. We have no test on chromates, and in our tests on 35 oxides of other early transition metals with wide gaps, HSE06 lay 1.0 eV above the measured edge of absorption on average.", "The remaining notes are on the crystal's structure and ground state.", "In a chromate or an alkali metal's vanadate, the gap in r²SCAN can be too wide, as four were by 15 to 23% in our tests."], "values": {"refractive_index_at_long_wavelengths": 2.0, "electronic_permittivity": 4.01, "refractive_index_at_589_nm": 2.08, "refractive_index_at_589_nm_by_polarisation": {"across c": 2.04, "along c": 2.16}, "birefringence_at_long_wavelengths": 0.112, "birefringence_at_589_nm": 0.124, "abbe_number": 17, "onset_of_direct_absorption_at_1_per_μm_eV": 3.96, "onset_above_band_gap_eV": 0.13, "onset_of_direct_absorption_at_10_per_μm_eV": 4.31, "direct_absorption_at_589_nm_per_μm": 0, "efficiency_of_an_ideal_solar_cell_0.5_μm_thick_by_direct_absorption_percent": 0.0}, "structure": {"cell": {"a": 7.496, "c": 6.571}, "sites": [["Na", "2a", 0, 0, 0], ["Cr", "2b", 0, 0, 0.5], ["Cr", "2c", 0, 0.5, 0.25], ["Ac", "2d", 0, 0.5, 0.75], ["O", "8i", 0.175, 0, 0.3508], ["O", "8i", 0.3269, 0, 0.9035]], "relaxed_in": "r²SCAN", "starting_structure": "a guess, made by putting other elements into another crystal's structure, and relaxing or resizing it with learned potentials"}, "ground_state": {"method": "r²SCAN", "program": "dft", "energy_above_hull_meV_per_atom": 0, "magnetic_order": "none"}, "notes_on_the_results": {"notes": ["Every transition is moved up by 1.09 eV, which makes the least direct gap 3.83 eV, as in HSE06. That is also its band gap.", "The transition across r²SCAN's least direct gap, at Γ, is forbidden or nearly so: its Kane energy 2|p|²/m is under 0.01 eV. The first transition at that point whose mean Kane energy is 1 eV or more lies 2.41 eV higher.", "Some polarisation reaches 1 per μm at 3.95 eV, and at 4.16 eV all of them do, a spread of 0.21 eV. By axis, it is first reached at 3.95 eV across c and 4.16 eV along c.", "Up to 11 eV, the mean ε₂, smoothed by 0.1 eV, has peaks of 7.4 at 4.7 eV, 4.5 at 6.7 eV, 5.7 at 7.8 eV and 3.3 at 9.6 eV."]}, "run_times": {"this_property": ["HSE06 single point with band energies (12 atoms, 45 k-points, bands at 4 k-points): 13 s on 16 vCPUs (AMD EPYC).", "r²SCAN single point with independent-particle optics, 2 runs (12 atoms, 5×5×5 k-mesh): 28 s (1 k-point for the optics, 43 empty bands) and 2.5 min (61 empty bands, k·p interpolation between the k-points) on 4 vCPUs (Intel Xeon).", "Together these used 15 vCPU-minutes."]}}